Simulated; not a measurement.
{"formula": "ZnSiAs2", "space_group": "I-42d", "property": "the electronic and static permittivities, Born charges and optical vibrations at Γ", "method": {"name": "the dielectric response, starting from the crystal as relaxed in PBE+D3", "program": "our DFT code", "run_in": "PBE+D3", "as_run": ["Our DFT code calculated the response to a field and the vibrations at Γ by perturbation theory in PBE+D3, for the relaxed crystal. The k-mesh may be coarse for the vibrations. It wasn't refined further, since a small error in their forces would change the static permittivity by under 4%."], "by_quantity": ["birefringence: PBE+D3, of the electrons alone, at long wavelengths; in size", "refractive index: PBE+D3, of the electrons alone, at long wavelengths"], "in_general": "Perturbation theory gives the electronic permittivity and, except in most magnets, the Born charges. Where it can't take the ground state's functional, another stands in. Harmonic vibrations give the ions' part. Against measurements, r²SCAN's electronic permittivity was typically 5% off (HSE06's 2%), at worst 31% high or 66% low, and the top frequency 3%. Across 120 crystals, r²SCAN's static permittivity was typically 4% off below 20, and 21% above. Our DFT code gives the electrons' response and force constants. A repeat uses VASP. Our own scripts take slopes where runs give only forces or Berry phases, impose symmetry and sum rules, find the modes, and apply Gonze and Lee's formulas.", "caveats": ["In our tests r²SCAN's ε∞ was 7% above measurement in GaAs, but 29% in Cu₂O, whose band edge has d states."]}, "caution": "Some of these results are doubtful; see the notes after them.", "structure": {"cell": {"a": 5.595, "c": 10.903}, "sites": [["Zn", "4a", 0, 0, 0], ["Si", "4b", 0, 0, 0.5], ["As", "8d", 0.2619, 0.25, 0.125]], "relaxed_in": "PBE+D3", "starting_structure": "a calculated one from the Materials Project"}, "values": {"electronic_permittivity": 12.68, "static_permittivity": 14.2, "refractive_index": 3.561, "birefringence": 0.042, "lowest_optical_vibration_at_Γ_in_cm⁻¹": 70, "highest_vibration_at_Γ_without_the_longitudinal_shift_in_cm⁻¹": 394, "highest_vibration_at_Γ_with_the_longitudinal_shift_in_cm⁻¹": 405}, "notes_on_the_results": {"notes": ["Our DFT code calculated the response to a field and the vibrations at Γ by perturbation theory in PBE+D3, for the relaxed crystal. The k-mesh may be coarse for the vibrations. It wasn't refined further, since a small error in their forces would change the static permittivity by under 4%.", "Electronic permittivity ε∞, with the ions held: 12.58 in the plane of a and b and 12.88 along c, with a mean of 12.68. Well below the gap and above the vibrations, the mean gives a refractive index of 3.561, and the birefringence is 0.042, with the higher index for a field along c. In PBE+D3, whose gaps are usually too narrow, the least direct gap is only 1.13 eV, so the index and the figures that follow from it may be too large. In our tests r²SCAN's ε∞ was 7% above measurement in GaAs, but 29% in Cu₂O, whose band edge has d states.", "Born charges in e, as means over directions: Zn +1.76, Si +1.79, As −1.78.", "Static permittivity, with the ions free and the cell held: 14.2 in the plane of a and b and 14.3 along c, with a mean of 14.2. Of the 1.53 that the ions add to the mean, 0.44 comes from the vibration at 394 cm⁻¹ (kinetic energy 79% Si and 20% As), 0.30 from that at 208 cm⁻¹ (63% Zn and 31% As) and 0.25 from that at 379 cm⁻¹ (72% Si and 28% As). The polar vibrations' mean frequency, weighted by what each adds and taken over inverse squares, is 247 cm⁻¹. That leaves out those under 124 cm⁻¹, which together add only 0.02.", "Optical vibrations at Γ, without the longitudinal shift, in cm⁻¹: 70* (×2), 105, 105*, 124* (×2), 200, 201, 208* (×2), 223, 237* (×2), 240, 245*, 376* (×2), 379*, 393, 394* (×2). Those marked * are infrared-active. The lowest one's kinetic energy is 48% Zn and 48% As, and the highest one's 79% Si and 20% As. With the field that a long polar wave brings, the highest frequency in any direction is 405 cm⁻¹."], "on_the_method": {"caveats": ["In PBE+D3, whose gaps are usually too narrow, the least direct gap is only 1.13 eV, so the index and the figures that follow from it may be too large."]}}, "run_times": {"this_calculation": ["Our DFT code, PBE+D3 DFPT Γ-point phonons, permittivity and Born charges with their ground state (8 atoms, 147 k-points, 1,560-point non-uniform k-mesh for the field's response in a reduced basis): 2.5 min on 16 vCPUs (AMD EPYC)."]}}